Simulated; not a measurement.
{"formula": "VO2", "space_group": "Pbca", "property": "magnetic ground state among collinear orders", "method": {"name": "r²SCAN+U (U = 1 eV on V)", "program": "dft", "known_error": "On oxides and halides with a U in our tests, it told rightly whether a magnet has a net moment or is an antiferromagnet in 158 of 184, missed measured ordered moments by 0.3 μB on average, and gave an order to 10 of 11 that really have none. Its competing phases and elements may have used one too. Put on one zero, their energies agreed within 0.13 meV per atom in nine of ten, but about one magnetic run in fifty ended in another state."}, "notes": ["The moments are spins alone, and a site's is that within a sphere whose radius is about 0.4 of its atom's shortest bond.", "A label such as O1 counts that element's sites, in the structure's order.", "A real form can lie above another if it is made at high pressure or temperature. DFT can also misrank two forms, as r²SCAN puts rutile above anatase, and hcp Co above bcc.", "A U can give moments to a compound with one d electron that really has none, as it does the metal SrVO₃, and VO₂, whose ions really pair."], "caution": "Some of these results are doubtful; see the notes after them.", "values": {"magnetic_order": "ferromagnetic", "kind_of_order_is_decided_in_this_method": true, "net_moment_μB_per_formula_unit": 1.0, "magnetisation_T": 0.38, "site_moments_μB": {"V": 0.81, "O1": -0.04, "O2": -0.08}, "list_of_orders": [{"order": "parallel spins", "energy_meV_per_magnetic_atom": 0}, {"order": "spins opposed in none of the V–V pairs at 2.94 Å, half at 3.06 Å, half at 3.45 Å, none at 3.51 Å and half at 3.69 Å", "energy_meV_per_magnetic_atom": 15.8}, {"order": "spins opposed in none of the V–V pairs at 2.94 Å, half at 3.06 Å, half at 3.45 Å, half at 3.51 Å and half at 3.69 Å", "energy_meV_per_magnetic_atom": 23}, {"order": "spins opposed in none of the V–V pairs at 2.94 Å, none at 3.06 Å, all at 3.45 Å, all at 3.51 Å and none at 3.69 Å", "energy_meV_per_magnetic_atom": 26}, {"order": "spins opposed in all of the V–V pairs at 2.94 Å, none at 3.06 Å, none at 3.45 Å, none at 3.51 Å and all at 3.69 Å", "energy_meV_per_magnetic_atom": 26}]}, "structure": {"cell": {"a": 5.109, "b": 9.061, "c": 5.32}, "sites": [["V", "8c", 0.1469, 0.129, 0.0916], ["O", "8c", 0.0299, 0.7267, 0.1196], ["O", "8c", 0.1925, 0.5071, 0.3641]], "relaxed_in": "r²SCAN+U (U = 1 eV on V)", "starting_structure": "a calculated one from the Materials Project"}, "ground_state": {"method": "r²SCAN+U", "program": "dft", "energy_above_hull_meV_per_atom": 6}, "notes_on_the_results": {"notes": ["By their coarse meshes of k-points, the list's energies can be several meV off.", "The crystal lies 6 meV per atom above another structure of this formula, one from our own calculations in space group P2_1/c.", "The pairs that O bridges at over 140° are V–O–V at 3.69 Å (162°).", "This is the lowest state found from 12 collinear starts. The list's distances and energies, per V, are from rougher runs with fewer k-points, on the structure relaxed from parallel spins. With the two compared states relaxed and with the full k-points, the best other state lies 15.6 meV per V higher. The gap depends on the magnetic order: on the k-points of the final runs in r²SCAN+U, an order with opposed spins at +15.6 meV per V has a gap about 0.6 eV wider than the given order's. The list leaves out further states, from +28 up.", "The electrons with a U may settle in several states, and this is the lowest that a search found in this cell."]}}